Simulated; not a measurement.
{"formula": "Ba4InO", "space_group": "Cmcm", "property": "electron–phonon coupling and superconductivity", "method": {"name": "An attempt at harmonic phonons and their coupling to the electrons by linear response in r²SCAN, without spin–orbit coupling", "program": "dft", "known_error": "In our tests, several metals that have been made had an imaginary phonon in PBEsol, and of the 48 that didn't, three had one in r²SCAN."}, "notes": ["The run wasn't on the structure given, but on the one to which it relaxes again in r²SCAN without dispersion forces or moments.", "The remaining notes are on the crystal's structure and ground state.", "r²SCAN+rVV10 can give a metal moments that are too large, or that the real one lacks, and can choose the wrong order."], "caution": "The crystal's structure or ground state is in some doubt; see the notes after the results.", "structure": {"cell": {"a": 5.581, "b": 20.223, "c": 7.759}, "sites": [["Ba", "4a", 0, 0, 0], ["Ba", "4c", 0, 0.4165, 0.25], ["Ba", "8f", 0, 0.1831, 0.0014], ["In", "4c", 0, 0.605, 0.25], ["O", "4c", 0, 0.9062, 0.25]], "relaxed_in": "r²SCAN+rVV10", "starting_structure": "a calculated one from the Alexandria database"}, "values": {"electron_phonon_coupling_lambda": null, "superconducting_temperature_K": null}, "ground_state": {"method": "r²SCAN+rVV10", "program": "dft", "energy_above_hull_meV_per_atom": 27, "magnetic_order": "ferromagnetic", "kind_of_order_is_decided_in_this_method": false}, "notes_on_the_results": {"notes": ["No value is given. The ground state has moments, which a run in PBEsol didn't keep, and this calculation is of the crystal without them.", "Its phonons are real at the calculated wavevectors but come out imaginary between them, as they do in a crystal that is nearly unstable, or on a mesh that is too coarse. One such is 3.2i meV, which may be a real instability or the interpolation's fault. There were 2 runs, in which the phonons' mesh, the k-points and the Fermi surface's mesh stood for supercells of the following widths. At 13, 27 and 81 Å, some phonons came out imaginary between the calculated wavevectors. At 16, 31 and 94 Å, the same happened. No larger mesh was tried, by our limits on a calculation's memory and time.", "The remaining notes are on the crystal's structure and ground state.", "The magnetic order is undecided, since a rougher run with opposed spins, which are slight within the atomic spheres, ended near or below parallel spins and wasn't followed up."]}, "run_times": {"this_property": ["r²SCAN single point (12 atoms, 24 k-points): 15 s on 4 vCPUs (Intel Xeon).", "r²SCAN relaxation, 2 runs (12 atoms): 18 s (216 k-points, 3 steps) and 22 s (120 k-points, 7 steps) on 16 vCPUs (Intel Xeon).", "r²SCAN DFPT electron–phonon coupling with its ground state, Boltzmann resistivity and Eliashberg equations, completed despite an imaginary phonon, 2 runs (12 atoms, 48 k-points, 6-point q-mesh, 1,296-point fine k- and q-mesh): 42 to 49 min each on 60 vCPUs (Intel Xeon).", "Together these used 91 vCPU-hours."]}}